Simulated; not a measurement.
{"formula": "Ca5Au4Zn", "space_group": "P4/mmm", "property": "Bader charges", "method": {"name": "r²SCAN, with Bader's analysis of the density", "program": "our DFT code", "known_error": "In our tests on over 100 crystals, our DFT code's and VASP's mean charges of an element differed by 0.01 e in the median, and by about 0.3 e at most, in perchlorates, where our DFT code's match a calculation with all the electrons."}, "notes": ["Sites are numbered by element in the order of the structure's list, and are given only where an element's atoms differ by 0.05 e or more.", "A Bader charge is not an oxidation state: in a salt it's usually smaller, and in an alloy it also counts how the atoms share the space.", "Our own script averages the atoms' charges, and gives any maximum of the density on a bond between two like atoms of a non-metal or metalloid to those atoms.", "Electrons between the atoms, as in an electride, count as an atom's unless the density has a maximum there.", "The values leave out spin–orbit coupling."], "values": {"mean_charges_e": {"Ca": 1.37, "Au": -1.42, "Zn": -1.16}, "charges_of_unlike_sites_e": {"Au1": -1.38, "Au2": -1.46}, "mean_basin_volumes_Å3": {"Ca": 14.1, "Au": 33.5, "Zn": 31.7}}, "structure": {"cell": {"a": 3.622, "c": 18.001}, "sites": [["Ca", "1a", 0, 0, 0], ["Ca", "2g", 0, 0, 0.1988], ["Ca", "2g", 0, 0, 0.3968], ["Au", "2h", 0.5, 0.5, 0.0992], ["Au", "2h", 0.5, 0.5, 0.2992], ["Zn", "1d", 0.5, 0.5, 0.5]], "relaxed_in": "r²SCAN", "starting_structure": "a calculated one from the Alexandria database"}, "ground_state": {"method": "r²SCAN", "program": "our DFT code", "energy_above_hull_meV_per_atom": 53, "magnetic_order": "none"}, "run_times": {"this_property": ["Our DFT code, r²SCAN single point with Bader charges (10 atoms, 392 k-points): 24 s on 4 vCPUs (AMD EPYC)."]}}